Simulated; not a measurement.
{"formula": "Ba3Ca3Mn2N8", "space_group": "P2_12_12_1", "property": "relaxed structure and formation energy", "method": {"name": "r²SCAN", "program": "dft", "known_error": "On compounds other than oxides and halides in our tests, it missed measured formation enthalpies by 0.06 eV per atom and volumes by 1.6% on average. Its competing phases and elements may have used any of our builds. Put on one zero, their energies agreed within 0.13 meV per atom in nine of ten, but about one magnetic run in fifty ended in another state."}, "notes": ["A learned potential took the relaxation's first steps, and DFT finished it. No distortion of lower symmetry was looked for, except any that an order of spins or orbitals brings, so the crystal may be unstable against one.", "The hull is built from a list of measured and predicted phases of these elements, in the same method. Most of those were relaxed by a learned potential and then loosely by DFT, which in a few left the potential's cell as it was.", "In our tests the cohesive energies of 22 transition metals missed by 0.4 eV per atom on average, and a compound carries its elements' errors in proportion.", "A label such as Ba1 counts that element's sites, in the structure's order.", "Our list of phases has no other structure of this formula, so none was compared.", "r²SCAN can choose the wrong magnetic order, or give one to a crystal that really has none."], "caution": "Some of these results are doubtful; see the notes after them.", "values": {"formation_energy_eV_per_atom": -0.933, "energy_above_hull_meV_per_atom": 0, "cohesive_energy_eV_per_atom": 4.5, "band_gap_eV": 0.07, "gap_is_direct": false, "least_direct_gap_eV": 0.1, "density_g_per_cm3": 4.7, "volume_Å3_per_atom": 16.65, "magnetic_order": "ferromagnetic", "kind_of_order_is_decided_in_this_method": true, "net_moment_μB_per_formula_unit": 2.0, "dimensions_of_bonding": 3, "is_polar": false, "nearest_neighbours_Å": {"Mn–N": 1.7, "Ca–N": 2.35, "Ba–N": 2.55}, "neighbours": {"Ba1": "8 N at 2.64 to 3.22 Å and 1 Mn at 3.22 Å", "Ba2": "7 N at 2.75 to 3.28 Å [1 more N at 3.52 Å]", "Ba3": "7 N (6 at 2.55 to 2.81 and 1 at 3.43 Å), 3 Mn (1 at 3.23, 1 at 3.38 and 1 at 3.42 Å) and 1 Ca at 3.36 Å [1 more N at 3.70 Å]", "Ca1": "7 N (6 at 2.46 to 2.95 and 1 at 3.34 Å) and 2 Mn at 3.06 and 3.26 Å [1 more N at 3.76 Å]", "Ca2": "6 N (5 at 2.35 to 2.52 and 1 at 2.94 Å)", "Ca3": "5 N at 2.40 to 2.52 Å [1 more N at 3.28 Å]", "Mn1 and Mn2": "4 N at 1.70 to 1.74 Å [MnN₄ tetrahedron]", "N1": "1 Mn at 1.73 Å, 3 Ca (1 at 2.46, 1 at 2.49 and 1 at 2.94 Å) and 3 Ba (1 at 2.75, 1 at 3.22 and 1 at 3.43 Å)", "N2": "1 Mn at 1.70 Å, 3 Ca (1 at 2.46, 1 at 3.28 and 1 at 3.34 Å) and 2 Ba at 2.64 and 2.66 Å", "N3 and N6": "1 Mn at 1.73 Å, 3 Ca (2 at 2.35 to 2.46 and 1 at 2.81 to 2.95 Å) and 2 Ba at 2.77 to 3.13 Å", "N4": "1 Mn at 1.73 Å, 2 Ca at 2.40 and 2.52 Å and 3 Ba (1 at 2.81, 1 at 2.82 and 1 at 3.28 Å)", "N5": "1 Mn at 1.74 Å, 1 Ca at 2.52 Å and 4 Ba at 2.55 to 3.12 Å", "N7 and N8": "1 Mn at 1.74 Å, 2 Ca at 2.40 to 2.57 Å and 3 Ba at 2.74 to 3.09 Å"}, "shortest_distances_of_other_pairs_Å": {"Ca–Mn": 3.03, "Ca–Ca": 3.4, "Ba–Ba": 3.46}, "lowest_mixture_of_other_formulas": [{"formula": "Ba2CaMnN4", "space_group": "Pbca", "share_of_atoms": 0.714, "formation_energy_eV_per_atom": -0.916, "structure_is_by_analogy": true}, {"formula": "Ca2MnN3", "space_group": "P-1", "share_of_atoms": 0.161, "formation_energy_eV_per_atom": -0.981, "structure_is_by_analogy": true}, {"formula": "Ca5MnN5", "space_group": "Pbcm", "share_of_atoms": 0.098, "formation_energy_eV_per_atom": -1.027, "structure_is_by_analogy": true}, {"formula": "BaN2", "space_group": "C2/c", "share_of_atoms": 0.027, "formation_energy_eV_per_atom": -0.68, "structure_is_from": "the Materials Project"}], "energy_above_that_mixture_meV_per_atom": -2}, "structure": {"cell": {"a": 9.343, "b": 9.996, "c": 11.41}, "sites": [["Ba", "4a", 0.0701, 0.005, 0.3668], ["Ba", "4a", 0.0741, 0.5142, 0.6289], ["Ba", "4a", 0.1228, 0.7227, 0.8951], ["Ca", "4a", 0.142, 0.2105, 0.1143], ["Ca", "4a", 0.209, 0.6264, 0.3553], ["Ca", "4a", 0.2188, 0.1304, 0.6476], ["Mn", "4a", 0.0369, 0.845, 0.6279], ["Mn", "4a", 0.0425, 0.3465, 0.3606], ["N", "4a", 0.0546, 0.9805, 0.086], ["N", "4a", 0.0671, 0.4652, 0.9344], ["N", "4a", 0.0726, 0.7432, 0.216], ["N", "4a", 0.0742, 0.2425, 0.7904], ["N", "4a", 0.1229, 0.2606, 0.4754], ["N", "4a", 0.1246, 0.7562, 0.5189], ["N", "4a", 0.1651, 0.9114, 0.7214], ["N", "4a", 0.1722, 0.4018, 0.2626]], "relaxed_in": "r²SCAN", "before_relaxation": {"source": "a guess, made by putting other elements into another crystal's structure, and relaxing or resizing it with learned potentials", "space_group": "P2_12_12_1", "cell": {"a": 9.425, "b": 10.024, "c": 11.486}, "sites": [["Ba", "4a", 0.0608, 0.0079, 0.3654], ["Ba", "4a", 0.0669, 0.5174, 0.6302], ["Ba", "4a", 0.1236, 0.7257, 0.896], ["Ca", "4a", 0.1431, 0.21, 0.1198], ["Ca", "4a", 0.2107, 0.6254, 0.3565], ["Ca", "4a", 0.2189, 0.1293, 0.6475], ["Mn", "4a", 0.0375, 0.8453, 0.6283], ["Mn", "4a", 0.0436, 0.3459, 0.3606], ["N", "4a", 0.053, 0.9806, 0.0868], ["N", "4a", 0.0656, 0.467, 0.9314], ["N", "4a", 0.0704, 0.7431, 0.2183], ["N", "4a", 0.0735, 0.2432, 0.7901], ["N", "4a", 0.1215, 0.2552, 0.4735], ["N", "4a", 0.1242, 0.754, 0.5214], ["N", "4a", 0.1668, 0.9113, 0.7213], ["N", "4a", 0.1736, 0.402, 0.2624]]}}, "notes_on_the_results": {"notes": ["Through its 8 N, Ba1 shares faces with 4 Ca and 1 Mn, edges with 2 Ba, 1 Ca and 2 Mn, and corners with 9 Ba, 4 Ca and 1 Mn. Through its 7 N, Ba2 shares a face with 1 Ba, edges with 1 Ba, 6 Ca and 3 Mn, and corners with 8 Ba, 3 Ca and 1 Mn. Through its 7 N, Ba3 shares a face with 1 Ba, edges with 3 Ba, 4 Ca and 3 Mn, and corners with 5 Ba, 5 Ca and 1 Mn. Through its 7 N, Ca1 shares faces with 2 Ba and 1 Ca, edges with 3 Ba, 2 Ca and 3 Mn, and corners with 4 Ba, 4 Ca and 1 Mn. Through its 6 N, Ca2 shares faces with 1 Ba and 1 Ca, edges with 4 Ba, 2 Ca and 2 Mn, and corners with 4 Ba, 2 Ca (Ca–N–Ca 150 to 164°) and 2 Mn. Through its 5 N, Ca3 shares a face with 1 Ba, edges with 4 Ba, 2 Ca and 1 Mn, and corners with 4 Ba, 2 Ca (Ca–N–Ca 148 to 150°) and 3 Mn. Through its 4 N, Mn1 shares edges with 4 Ba and 3 Ca, and corners with 2 Ba and 3 Ca. Through its 4 N, Mn2 shares a face with 1 Ba, edges with 4 Ba and 3 Ca, and corners with 1 Ba and 3 Ca.", "The formation energy is relative to bcc Ba, fcc Ca, antiferromagnetic δ-Mn (lower in r²SCAN than its usual form) and N₂ molecules.", "The relaxed crystal is itself among the listed phases, one built by analogy with a form of Ba₃Ca₃Mo₂N₈.", "The band gap is indirect, from Γ to a point near k = (0, 0.33, 0.25). At their nearest, the two edges' k-points lie 0.25 Å⁻¹ apart. Both edges of the gap belong to the majority spin. The least direct gap within one spin lies at a point near k = (0.07, 0.2, 0.25). Here k is in the reciprocal axes of the conventional cell.", "Calculated moments can open a gap as narrow as this crystal's in one that is really a metal, as r²SCAN's do in TaSe₂, though a real gap may also be wider."]}, "run_times": {"relaxation_and_ground_state": ["The learned potential PET-OMat, first guess at the structure, which DFT may not use (64 atoms): 12 s on 4 vCPUs (AMD EPYC).", "r²SCAN single point, 21 runs: from 40 s (64 atoms, 36 k-points, spin-polarised, light settings) to 11 min (64 atoms, 108 k-points, spin-polarised) on 16 vCPUs, summing to 53 min.", "r²SCAN single point (128 atoms, 54 k-points, spin-polarised): 8.2 min on 32 vCPUs (Intel Xeon).", "r²SCAN relaxation, 2 runs (64 atoms, spin-polarised, 6 steps): 97 s (36 k-points) and 2.4 min (3×3×3 k-mesh) on 16 vCPUs.", "r²SCAN single point with band energies, 2 runs (64 atoms, 108 k-points, spin-polarised): 4.5 min (bands at 34 k-points) and 5.5 min (bands at 73 k-points) on 16 vCPUs.", "Together these used 22 vCPU-hours."]}}